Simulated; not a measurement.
{"formula": "RaCoO2Br", "space_group": "Cmcm", "property": "refractive index and optical absorption", "method": {"name": "r²SCAN+U by independent particles, moved to HSE06's gap, without excitons, local fields, phonons or spin–orbit coupling", "program": "dft", "known_error": "We have no test on magnets, and in our tests on 54 other crystals with direct gaps over 1.2 eV, it missed the refractive index measured below the gap by 3% on average."}, "notes": ["In a magnet one shift for all transitions is crude, and those within an ion's own shell, which colour many such crystals, are missing.", "The onsets share the error of HSE06's gap. In our tests on 44 magnetic insulators of 3d metals, HSE06 missed the measured gap, mostly an edge of absorption, by 0.7 eV on average, and was usually too wide.", "Coordinates of k are in the reciprocal axes of the conventional cell.", "The remaining notes are on the crystal's structure and ground state.", "Nearly all the compounds of Ra from which the hull is built are copies of like elements' compounds, so a missing competing phase is likelier than usual.", "In our tests on oxides, the gap in r²SCAN with a U missed measured ones by 0.5 eV on average, and was about as often too wide as too narrow.", "r²SCAN+U can choose the wrong magnetic order, or give one to a crystal that really has none."], "values": {"refractive_index_at_long_wavelengths": 1.85, "electronic_permittivity": 3.42, "refractive_index_at_589_nm": 1.9, "refractive_index_at_589_nm_by_polarisation": {"along a": 1.93, "along b": 1.73, "along c": 2.01}, "birefringence_at_long_wavelengths": 0.24, "birefringence_at_589_nm": 0.279, "abbe_number": 24, "onset_of_direct_absorption_at_1_per_μm_eV": 3.7, "onset_above_band_gap_eV": 0.0, "onset_of_direct_absorption_at_10_per_μm_eV": 4.76, "direct_absorption_at_589_nm_per_μm": 0, "efficiency_of_an_ideal_solar_cell_0.5_μm_thick_by_direct_absorption_percent": 0.5}, "structure": {"cell": {"a": 5.963, "b": 14.543, "c": 5.428}, "sites": [["Ra", "4c", 0, 0.1206, 0.25], ["Co", "4c", 0, 0.4933, 0.25], ["O", "8e", 0.2934, 0, 0], ["Br", "4c", 0, 0.7401, 0.25]], "relaxed_in": "r²SCAN+U (U = 2.3 eV on Co)", "starting_structure": "a guess, made by putting other elements into another crystal's structure, with its cell estimated from like compounds, by learned potentials and a fit to DFT's volumes"}, "ground_state": {"method": "r²SCAN+U", "program": "dft", "energy_above_hull_meV_per_atom": 13, "magnetic_order": "antiferromagnetic"}, "notes_on_the_results": {"notes": ["Every transition is moved up by 1.51 eV, which makes the least direct gap 3.70 eV, as in HSE06. That is also its band gap.", "The transition across r²SCAN+U's least direct gap, at the zone-boundary point k = (0.5, 0.5, 0.5), is weak: its Kane energy 2|p|²/m is 0.17 eV, as a mean over polarisations (0.52 along a, 0.00 along b and 0.00 along c). The first transition at that point whose mean Kane energy is 1 eV or more lies 1.39 eV higher.", "Some polarisation reaches 1 per μm at 3.70 eV, and at 4.55 eV all of them do, a spread of 0.85 eV. By axis, it is first reached at 3.70 eV along a, 4.55 eV along b and 4.32 eV along c.", "Up to 11 eV, the mean ε₂, smoothed by 0.1 eV, has 5 peaks, of which the lowest in energy and the most prominent are 0.51 at 3.9 eV, 3.7 at 5.1 eV, 2.4 at 7.1 eV and 5.2 at 9.3 eV."]}, "run_times": {"this_property": ["HSE06 single point with band energies (10 atoms, 36 k-points, bands at 3 k-points, spin-polarised): 32 s on 16 vCPUs (Intel Xeon).", "r²SCAN+U single point with independent-particle optics, 2 runs (10 atoms, 160 k-points, spin-polarised): 2.7 min (1 k-point for the optics, 38 empty bands) and 37 min (64 empty bands, k·p interpolation between the k-points) on 4 vCPUs (Intel Xeon).", "Together these used 2.8 vCPU-hours."]}}